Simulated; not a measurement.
{"formula": "ZnS", "space_group": "R3m", "property": "effective masses", "method": {"name": "r²SCAN without spin–orbit coupling or phonons, as the bare bands' conductivity masses, averaged over each edge's carriers at 300 K", "program": "The DFT code and BoltzTraP2 26.3.1", "known_error": "In our tests against HSE06 with spin–orbit coupling, r²SCAN's mean masses were 8% off for the electrons of 12 semiconductors and 13% off for the holes of nine, which were mostly too light."}, "notes": ["A carrier's mass is the harmonic mean over directions.", "The distance to the next band is the least at one k-point, among the states within 0.1 eV of the edge.", "Spin–orbit coupling splits a degenerate valence top, and can make the holes' density-of-states mass lighter.", "The remaining notes are on the crystal's structure and ground state.", "A crystal with this formula and space group has been made, but this one began from another, predicted structure, and needn't have the same arrangement of atoms.", "The gap in r²SCAN is typically 20 to 30% too narrow, by our tests."], "structure": {"cell": {"a": 3.81, "c": 93.407}, "sites": [["Zn", "3a", 0, 0, 0], ["Zn", "3a", 0, 0, 0.0667], ["Zn", "3a", 0, 0, 0.1667], ["Zn", "3a", 0, 0, 0.2667], ["Zn", "3a", 0, 0, 0.3667], ["Zn", "3a", 0, 0, 0.4667], ["Zn", "3a", 0, 0, 0.5666], ["Zn", "3a", 0, 0, 0.6334], ["Zn", "3a", 0, 0, 0.7667], ["Zn", "3a", 0, 0, 0.8667], ["S", "3a", 0, 0, 0.025], ["S", "3a", 0, 0, 0.0917], ["S", "3a", 0, 0, 0.1917], ["S", "3a", 0, 0, 0.2917], ["S", "3a", 0, 0, 0.3917], ["S", "3a", 0, 0, 0.4917], ["S", "3a", 0, 0, 0.5916], ["S", "3a", 0, 0, 0.6583], ["S", "3a", 0, 0, 0.7917], ["S", "3a", 0, 0, 0.8916]], "relaxed_in": "r²SCAN", "starting_structure": "a calculated one from the Open Quantum Materials Database"}, "values": {"electron_mass_mₑ": 0.21, "electron_masses_by_direction_mₑ": {"in the ab plane": 0.21, "along c": 0.2}, "electron_density_of_states_mass_mₑ": 0.2, "effective_density_of_conduction_states_at_300_K_per_cm3": 2.2e+18, "conduction_bottom_at": "Γ", "distance_to_the_next_conduction_band_eV": 0.22, "hole_mass_mₑ": 1.2, "hole_masses_by_direction_mₑ": {"in the ab plane": 1.0, "along c": 1.6}, "hole_density_of_states_mass_mₑ": 1.9, "effective_density_of_valence_states_at_300_K_per_cm3": 6.7e+19, "valence_top_at": "Γ", "distance_to_the_next_valence_band_eV": 0.0}, "measured": ["Measured on ZnS (phase not stated): electron mass 0.28 m_e (at Γ).", "Measured on ZnS (wurtzite, P63mc): electron mass 0.27 m_e (in the basal plane).", "Measured on ZnS (wurtzite, P63mc): electron mass 0.28 m_e (along c).", "Measured on ZnS (hexagonal (C6v)): electron mass 0.28 m_e (single crystal).", "Measured on ZnS (wurtzite, P63mc): electron mass 0.28 m_e (in the basal plane).", "Measured on ZnS (phase not stated): hole mass 0.59 m_e.", "Measured on ZnS (wurtzite, P63mc): hole mass 0.49 m_e (in the basal plane, top valence band (Γ9)).", "Measured on ZnS (P63mc): hole mass 1.4 m_e (along c, top).", "Measured on ZnS (phase not stated): hole mass 0.58 m_e (300 K, zincblende and wurtzite not distinguished).", "Measured on ZnS (hexagonal): hole mass 0.49 m_e (in the basal plane, heavy hole).", "Measured on ZnS (wurtzite, P63mc): hole mass 1.4 m_e (along c, A valence band).", "Measured on ZnS (phase not stated): hole mass 0.58 m_e.", "Measured on ZnS (α, P63mc): hole mass 0.5 m_e (in the basal plane).", "Measured on ZnS (hexagonal): hole mass 1.4 m_e (along c, heavy hole)."], "ground_state": {"method": "r²SCAN", "program": "dft", "energy_above_hull_meV_per_atom": 0, "magnetic_order": "none"}, "notes_on_the_results": {"notes": ["Two bands meet at the valence top, to within 5 meV."]}, "run_times": {"this_property": ["r²SCAN single point with band energies, 6 runs (20 atoms, 49 k-points): from 8 s (bands at 21 k-points) to 82 s (bands at 320 k-points) on 16 vCPUs (Intel Xeon), summing to 3.4 min.", "r²SCAN single point with band energies (20 atoms, 49 k-points, bands at 1 k-point): 13 s on 4 vCPUs (Intel Xeon).", "BoltzTraP2, band interpolation and Boltzmann transport (20 atoms, 16 bands, 266 irreducible k-points): 8 s on 4 vCPUs (Intel Xeon).", "Together these used 56 vCPU-minutes."]}}